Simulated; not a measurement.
{"formula": "Ba2Cu2AlF12", "space_group": "P-1", "property": "lattice thermal conductivity", "of": {"temperature_K": 300}, "method": {"name": "the phonons' Boltzmann equation with three-phonon, four-phonon and isotope scattering but none by spins, and wave-like tunnelling between branches, on forces from r²SCAN", "program": "The DFT code, phono3py 4.13 and FourPhonon 1.3, with our own scripts for the force constants", "known_error": "In our test of r²SCAN near 300 K on 44 crystals that are bonded in three dimensions, it lay typically 13% above single crystals' measured values and 50% above polycrystals', and one in ten was off by a factor of 2. None of those was a metal or a magnet, or held hydrogen."}, "notes": ["The crystal is taken as perfectly ordered, and any mixing of its elements on one kind of site, as in a solid solution, would usually lower the conductivity, and greatly if their masses differ widely.", "The conductivity is a mean over directions, for the perfect lattice as it is at 0 K, whether or not that survives to this temperature.", "The force constants were fitted to the forces in 70 randomly displaced supercells, without the long-range forces of Born charges, for which the crystal's gap in r²SCAN is too narrow.", "The forces are those of the antiferromagnetic state that was calculated, at 0 K. Heat that the spins carry is left out, and so is their scattering of phonons. That scattering would lower the lattice's part, above all where the spins are disordered. In our test at 300 K, MnF₂, MnO and MnTe, and NiO and Fe₂O₃ with a U, came out at 0.7 to 1.4 times their measured conductivities, but Cr₂O₃ at 3.4 times.", "The strongest bonds set the cubic forces' share, which says little of a loosely held atom.", "The carriers' medians are weighted by the heat that each mode carries, and that of the free path needn't be the product of the other two. These medians follow whichever modes still carry the heat, so more scattering can raise them.", "Branches are counted from the lowest at each wavevector.", "The phonons' mesh has 441 wavevectors, and a listed mode's share of the heat is that of all its equivalent wavevectors together. The modes nearest Γ also stand for the longer waves that the mesh misses, so their shares, and those of the lowest frequencies, depend on the mesh.", "Tunnelling between branches is in the conductivity, and is left out of the shares of the heat and of the medians.", "The heat capacity and the diffusivity too are the vibrations' alone.", "Wavevectors q are in the reciprocal axes of the conventional cell.", "The remaining notes are on the crystal's structure and ground state.", "r²SCAN can choose the wrong magnetic order, or give one to a crystal that really has none."], "caution": "The crystal's structure or ground state is in some doubt; see the notes after the results.", "structure": {"cell": {"a": 5.196, "b": 6.824, "c": 7.37, "alpha": 64.43, "beta": 70.61, "gamma": 73.6}, "sites": [["Ba", "2i", 0.2027, 0.2957, 0.2628], ["Cu", "2i", 0.4482, 0.7264, 0.3274], ["Al", "1a", 0, 0, 0], ["F", "2i", 0.0454, 0.7296, 0.0056], ["F", "2i", 0.1007, 0.8937, 0.2454], ["F", "2i", 0.2544, 0.4689, 0.5372], ["F", "2i", 0.323, 0.8526, 0.528], ["F", "2i", 0.3597, 1.0179, 0.8553], ["F", "2i", 0.4569, 0.4111, 0.8596]], "relaxed_in": "r²SCAN", "starting_structure": "a guess, made by putting other elements into another crystal's structure, and relaxing or resizing it with learned potentials"}, "values": {"conductivity_W_per_m_K": 1.8, "conductivity_by_axis_W_per_m_K": {"a": 1.9, "b": 1.7, "c": 1.7}, "principal_conductivities_W_per_m_K": [1.6, 1.8, 2.0], "isotopically_pure_conductivity_W_per_m_K": 1.8, "conductivity_in_100_nm_grains_W_per_m_K": 1.5, "conductivity_by_axis_within_one_100_nm_grain_W_per_m_K": {"a": 1.6, "b": 1.4, "c": 1.4}, "frequency_below_which_heat_is_carried_in_100_nm_grains_cm-1": {"50%": 53, "90%": 220}, "percent_of_heat_by_the_lowest_three_branches_in_100_nm_grains": 66, "lattice_thermal_diffusivity_mm2_per_s": 0.67, "isochoric_heat_capacity_MJ_per_m3_K": 2.71, "heat_carriers": {"median_free_path_nm": 14, "median_speed_km_per_s": 2.3, "median_lifetime_ps": 5.4, "percent_of_heat_capacity_that_carries_half_the_heat": 0.61}, "frequency_below_which_heat_is_carried_cm-1": {"50%": 44, "90%": 181}, "percent_of_heat_by_frequency_cm-1": {"0 to 50": 55, "50 to 100": 25, "100 to 150": 7, "150 to 200": 4, "200 to 250": 3, "250 to 300": 2, "over 300": 4}, "percent_of_heat_by_branch": {"1": 23, "2": 26, "3": 25, "4": 2, "5": 2, "6": 2, "7 to 51": 21}, "modes_that_carry_the_most_heat": [{"branch": 3, "at": "q = (0, 1/7, 1/7)", "equivalent_wavevectors": 2, "frequency_cm-1": 41, "speed_km_per_s": 4.7, "lifetime_ps": 18, "percent_of_heat": 4.1}, {"branch": 3, "at": "q = (0, 0, 1/7)", "equivalent_wavevectors": 2, "frequency_cm-1": 29, "speed_km_per_s": 3.9, "lifetime_ps": 20, "percent_of_heat": 3.1}, {"branch": 3, "at": "q = (1/9, 0, 0)", "equivalent_wavevectors": 2, "frequency_cm-1": 33, "speed_km_per_s": 4.1, "lifetime_ps": 15, "percent_of_heat": 2.8}, {"branch": 3, "at": "q = (0, 1/7, 0)", "equivalent_wavevectors": 2, "frequency_cm-1": 38, "speed_km_per_s": 4.6, "lifetime_ps": 11, "percent_of_heat": 2.4}, {"branch": 2, "at": "q = (0, 1/7, 0)", "equivalent_wavevectors": 2, "frequency_cm-1": 21, "speed_km_per_s": 2.7, "lifetime_ps": 31, "percent_of_heat": 2.4}, {"branch": 2, "at": "q = (0, 0, 1/7)", "equivalent_wavevectors": 2, "frequency_cm-1": 22, "speed_km_per_s": 3.0, "lifetime_ps": 24, "percent_of_heat": 2.1}, {"branch": 2, "at": "q = (1/9, 0, 0)", "equivalent_wavevectors": 2, "frequency_cm-1": 22, "speed_km_per_s": 2.8, "lifetime_ps": 21, "percent_of_heat": 1.8}, {"branch": 3, "at": "q = (1/9, 1/7, 1/7)", "equivalent_wavevectors": 2, "frequency_cm-1": 43, "speed_km_per_s": 4.4, "lifetime_ps": 7.1, "percent_of_heat": 1.5}], "heat_capacity_weighted_anharmonic_linewidth_percent_of_frequency": 3.6, "cubic_forces_at_classical_thermal_displacements_percent_of_harmonic": 19, "four_phonon_percent_of_heat_carrying_phonons_scattering": 8, "tunnelling_percent_of_conductivity": 20}, "ground_state": {"method": "r²SCAN", "program": "dft", "energy_above_hull_meV_per_atom": 0, "magnetic_order": "antiferromagnetic", "kind_of_order_is_decided_in_this_method": false}, "notes_on_the_results": {"notes": ["The direction of the lowest principal value lies 27° from c.", "The conductivity would be 7% higher without four-phonon scattering, and unchanged in the relaxation-time approximation.", "Our own correction for the longest sound waves, which phono3py's mesh samples poorly, gives 13% of the conductivity.", "The grains' walls are taken to scatter every phonon. The conductivity in grains includes 0.36 W/(m K) of tunnelling, which was calculated again with the walls' scattering added to the modes' widths. The values by axis within one grain include tunnelling.", "Tunnelling isn't calculated again for the mean values without four-phonon scattering and with one isotope of each element, but is held at 0.36 W/(m K).", "By the fitted force constants, the lowest optical mode at Γ is 76 cm⁻¹, moving the atoms mostly along a, with 98% of its kinetic energy on Ba; and the lowest mode of the waves that double the cell, at q = (1/2, 1/2, 1/2), is 52 cm⁻¹, with 68% of its kinetic energy on Ba, 19% on F and 13% on Cu. A mode can be low because its atoms are heavy, so these shares needn't show which atom is held most loosely.", "A separate calculation of its harmonic spectrum, by frozen waves, found no imaginary mode at its own wavevectors.", "The remaining notes are on the crystal's structure and ground state.", "The magnetic order is undecided, since the lowest states are too close to rank with confidence.", "Without a U, the gap in r²SCAN of a compound with moments on an open d shell can be several times too narrow."]}, "run_times": {"this_property": ["Drawing of randomly displaced supercells: 5 s on 4 vCPUs (AMD EPYC).", "r²SCAN single point, 74 runs (spin-polarised): from 76 s (102 atoms, 12 k-points) to 12 min (170 atoms, 30 k-points) on 16 vCPUs (AMD EPYC), summing to 6.0 h.", "phono3py and FourPhonon, phonon Boltzmann transport with three-phonon scattering and randomly sampled four-phonon processes, after a fit of force constants to given forces (17 atoms, 441 three-phonon q-points): 11 min on 16 vCPUs (Intel Xeon).", "Together these used 99 vCPU-hours."]}}